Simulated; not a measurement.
{"formula": "La2Pd4In3", "space_group": "Cmce", "property": "optical response and colour of a metal", "method": {"name": "r²SCAN", "program": "dft", "known_error": "In our tests on 21 metals, its reflectance near 633 nm missed the measured one by 4 percentage points in the median, but by 19 to 28 in copper, TiN and AuAl₂, and in an earlier test by 38 in VN."}, "notes": ["The spectrum is that of independent particles, without local fields or spin–orbit coupling. The free electrons' damping isn't calculated, but taken as 0.1 eV. The transitions between bands are smeared by 0.1 eV, and their lifetimes, which would smooth peaks and dips, are left out.", "A reflectance is a flat surface's at normal incidence, and the colour is that of its mirror reflection in daylight. They and ε are means over polarisations. The film is free-standing and has that mean ε, and the sunlight is AM1.5G. The sphere is far smaller than the wavelength, and a value for a range is a mean over photon energy.", "r²SCAN misplaces the f levels of La, so the transitions from or to them are unreliable.", "The lowest plasmon is taken as the first energy at which ε₁ rises through zero with an ε₂ under 2, or under 5 if that zero is sharp. The strongest peak of energy loss can lie far higher. Over 8 eV ε₁ often grazes zero, so the plasmon can be many eV wide, and another zero could have counted. Its energy hasn't been tested against measurement."], "structure": {"cell": {"a": 6.12, "b": 17.076, "c": 7.466}, "sites": [["La", "8f", 0, 0.1052, 0.4235], ["Pd", "8e", 0.25, 0.4267, 0.25], ["Pd", "8f", 0, 0.1671, 0.0207], ["In", "4a", 0, 0, 0], ["In", "8e", 0.25, 0.2636, 0.25]], "relaxed_in": "r²SCAN", "starting_structure": "a calculated one from the Alexandria database"}, "values": {"unscreened_plasma_energy_of_free_electrons_eV": 2.93, "least_unscreened_plasma_energy_over_polarisations_eV": 2.66, "polarisation_of_plasmon_and_onset": "along a", "lowest_plasmon_eV": 11.88, "interband_onset_eV": null, "reflectance_percent": {"450 nm": 47, "550 nm": 50, "633 nm": 56, "650 nm": 57}, "permittivity_at_633_nm": {"ε1": -4.7, "ε2": 16}, "interband_ε2": {"0.5 eV": 79, "0.75 eV": 53, "1 eV": 34, "1.25 eV": 26, "1.5 eV": 22, "2 eV": 15, "3 eV": 11, "5 eV": 7.2}, "plasmonic_quality_−ε1/ε2_at_633_nm": 0.3, "colour_CIELAB": {"L*": 77, "a*": 2, "b*": 4, "C*": 5}, "sunlight_absorbed_by_an_opaque_piece_percent": 41, "daylight_through_a_10_nm_film_percent": 32, "width_of_hyperbolic_range_eV": 0.0, "absorption_of_a_small_sphere_in_water_um2_per_um3": {"400 to 700 nm": 20, "700 to 1350 nm": 5.9}, "mean_interband_ε2_from_800_to_2500_nm": 40}, "ground_state": {"method": "r²SCAN", "program": "dft", "energy_above_hull_meV_per_atom": 34, "magnetic_order": "none"}, "notes_on_the_results": {"notes": ["The free electrons' plasma energy is 2.93 eV (3.2 along a, 2.7 along b and 2.9 along c). The plasmon is given for light polarised along a, where the crystal conducts best. That polarisation's ε₁ first rises through zero at 3.94 eV, but with an ε₂ of 8.3 that is too damped to count as a plasmon. The lowest zero that is sharp, or has little loss, is the plasmon at 11.88 eV.", "For light polarised along a, the ε₂ of the transitions between bands is already over 1 at 0.3 eV, the lowest energy that is looked at, so no onset is given. A clear window, in which it stays under 1 just above the plasmon, is looked for only where the plasmon lies under 5 eV.", "At 633 nm, depending on the polarisation, it reflects 59% along a, 56% along b and 55% along c, a contrast of 4 points.", "The absorption of a small sphere of it in water has no strong, clear peak between 0.5 and 5 eV, but rises to 73 μm² per μm³ by 5 eV. The sphere's plasmon needs ε₁ near −3.5 and a small ε₂.", "From 2.29 eV to 2.79 eV, ε₁ is negative for one polarisation and positive for another, and that is the widest of several such stretches. But to count as hyperbolic it has to be larger in size than ε₂ in both, and no such range is 0.05 eV wide. Within that stretch it comes nearest at 2.52 eV, where ε is −3.2 + 12i along a, −1.1 + 12i along b and 0.81 + 13i along c."]}, "run_times": {"this_property": ["r²SCAN single point with independent-particle optics (18 atoms, 160 k-points, 80-point k-mesh for the optics, 332 bands, k·p interpolation between the k-points): 2.4 min on 16 vCPUs (Intel Xeon)."]}}